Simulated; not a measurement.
{"formula": "TiV2Co9", "space_group": "P4/mmm", "property": "relaxed structure and formation energy", "method": {"name": "r²SCAN", "program": "dft", "known_error": "On magnetic metals in our tests, it missed measured formation enthalpies by 0.08 eV per atom and volumes by 2% on average. Its competing phases and elements may have used any of our builds. Put on one zero, their energies agreed within 0.13 meV per atom in nine of ten, but about one magnetic run in fifty ended in another state."}, "notes": ["A learned potential took the relaxation's first steps, and DFT finished it. No distortion of lower symmetry was looked for, except any that an order of spins or orbitals brings, so the crystal may be unstable against one.", "The hull is built from a list of measured and predicted phases of these elements, in the same method. Most of those were relaxed by a learned potential and then loosely by DFT, which in a few left the potential's cell as it was.", "In our tests the cohesive energies of 22 transition metals missed by 0.4 eV per atom on average, and a compound carries its elements' errors in proportion.", "The states at the Fermi level are averaged over about 0.1 eV.", "A label such as Co1 counts that element's sites, in the structure's order.", "The formation energy is relative to ω-Ti (lower in r²SCAN than its usual form), bcc V and ferromagnetic fcc Co (lower in r²SCAN than its usual form).", "Our list of phases has no other structure of this formula, so none was compared.", "r²SCAN puts the magnetic metals Cr, Fe and Co too low in energy beside many of their compounds, so one that has been made can seem unstable, most of all where that element is among its competing phases. In our tests, the formation energies of CoSb, Co₂P, Zr₂Co, HfCo₂, FeGe, FeSi and Cr₃Si lay about 0.1 to 0.2 eV per atom above measured ones, but those of Pt's alloys with Cr or Fe (CrPt₃, FePt, FePt₃ and Fe₃Pt) lay about as far below.", "r²SCAN can give a metal moments that are too large, or that the real one lacks, and can choose the wrong order."], "values": {"formation_energy_eV_per_atom": -0.08, "energy_above_hull_meV_per_atom": 39, "cohesive_energy_eV_per_atom": 4.79, "band_gap_eV": 0.0, "states_at_fermi_level_per_eV_per_atom": 0.77, "unenhanced_sommerfeld_coefficient_mJ_per_K2_per_mol_of_atoms": 1.81, "density_g_per_cm3": 8.49, "volume_Å3_per_atom": 11.08, "magnetic_order": "ferrimagnetic", "kind_of_order_is_decided_in_this_method": true, "net_moment_μB_per_formula_unit": 6.51, "dimensions_of_bonding": 3, "is_polar": false, "nearest_neighbours_Å": {"V–Co": 2.45, "Co–Co": 2.47, "Ti–Co": 2.5}, "neighbours": {"Ti": "12 Co (4 at 2.50 and 8 at 2.56 Å) [cuboctahedron]", "V": "12 Co (4 at 2.45, 4 at 2.50 and 4 at 2.51 Å) [cuboctahedron]", "Co1": "4 Ti at 2.50 Å and 8 Co at 2.56 Å [cuboctahedron]", "Co2": "8 Co (4 at 2.48 and 4 at 2.50 Å) and 4 V at 2.51 Å [cuboctahedron]", "Co3": "8 Co (4 at 2.47 and 4 at 2.48 Å) and 4 V at 2.50 Å [cuboctahedron]", "Co4": "2 V at 2.45 Å, 8 Co (2 at 2.47, 4 at 2.50 and 2 at 2.56 Å) and 2 Ti at 2.56 Å [cuboctahedron]"}, "shortest_distances_of_other_pairs_Å": {"Ti–V": 3.54, "Ti–Ti": 3.54, "V–V": 3.54}, "lowest_mixture_of_other_formulas": [{"formula": "Co", "share_of_atoms": 0.5}, {"formula": "VCo", "space_group": "Pm-3m", "share_of_atoms": 0.333, "formation_energy_eV_per_atom": -0.155, "structure_is_from": "the Materials Project"}, {"formula": "TiCo", "space_group": "Pm-3m", "share_of_atoms": 0.167, "formation_energy_eV_per_atom": -0.408, "structure_is_from": "the Materials Project"}], "energy_above_that_mixture_meV_per_atom": 39}, "structure": {"cell": {"a": 3.539, "c": 10.618}, "sites": [["Ti", "1a", 0, 0, 0], ["V", "2g", 0, 0, 0.3329], ["Co", "1c", 0.5, 0.5, 0], ["Co", "2e", 0, 0.5, 0.5], ["Co", "2h", 0.5, 0.5, 0.3361], ["Co", "4i", 0, 0.5, 0.1739]], "relaxed_in": "r²SCAN", "before_relaxation": {"source": "a calculated one from the Alexandria database", "space_group": "P4/mmm", "cell": {"a": 3.557, "c": 10.662}, "sites": [["Ti", "1a", 0, 0, 0], ["V", "2g", 0, 0, 0.3335], ["Co", "1c", 0.5, 0.5, 0], ["Co", "2e", 0, 0.5, 0.5], ["Co", "2h", 0.5, 0.5, 0.3359], ["Co", "4i", 0, 0.5, 0.1731]]}}, "notes_on_the_results": {"notes": ["The relaxed crystal is itself among the listed phases, one from Alexandria."]}, "run_times": {"relaxation_and_ground_state": ["The learned potential PET-OMat, first guess at the structure, which DFT may not use (12 atoms): 8 s on 4 vCPUs (AMD EPYC).", "r²SCAN single point, 2 runs (12 atoms, spin-polarised): 38 s (100 k-points) and 62 s (324 k-points, light settings) on 4 vCPUs (AMD EPYC).", "r²SCAN single point (24 atoms, 384 k-points, spin-polarised): 80 s on 16 vCPUs (AMD EPYC).", "r²SCAN relaxation, 2 runs (spin-polarised): 16 s (12 atoms, 288 k-points, 6 steps) and 2.1 min (24 atoms, 144 k-points, 7 steps) on 16 vCPUs (AMD EPYC).", "r²SCAN single point, 58 runs (12 atoms, light settings): from 12 s (324 k-points) to 3.6 min (324 k-points, spin-polarised) on 4 vCPUs (AMD EPYC), summing to 62 min.", "r²SCAN single point, 12 runs (spin-polarised): from 15 s (12 atoms, 726 k-points) to 1.8 min (24 atoms, 192 k-points, light settings) on 16 vCPUs (AMD EPYC), summing to 10 min.", "r²SCAN single point with band energies (12 atoms, 726 k-points, bands at 164 k-points, spin-polarised): 22 s on 16 vCPUs (AMD EPYC).", "Together these used 8.0 vCPU-hours."]}}